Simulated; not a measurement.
{"step": "CHCHCHCHCCHCH* + O* → CHCHCCHCHCHC* + OH*", "face": "Rh(100)", "about": "Part of a network of reactions for the thermal atomic layer deposition of Rh on itself. The slab was cut from the crystal at rev-vdW-DF2's lattice (a = 3.811 Å), and is 7.6 Å thick, with its lowest 60% of atoms held. In rev-vdW-DF2 its surface energy is 14% above that of the lowest face that was tried, (111). In rev-vdW-DF2's tests of this slab with Cl, CO and an adatom, a finer k-mesh than the energies' moved an energy of adsorption by up to 0.01 eV (0.6%), a wider cell (where the site was the same) by 0.007 eV (0.4%), and more held layers by 0.02 eV (1.1%), where the percentages are of those energies' mean size.", "method": "Plane-wave PAW DFT in our DFT code. rev-vdW-DF2 made the structures and vibrations, from starts that learned potentials proposed, and r²SCAN+rVV10, optB88-vdW and RPBE are single points on those structures. optB88-vdW is close kin to rev-vdW-DF2, so their agreement shows little, and RPBE has no dispersion, so it binds large fragments too weakly. A star marks what is adsorbed. Each fragment is alone in its cell on a clean face, where a film that grows is crowded and rough. Energies are electronic, with no zero-point energy unless they say so. The slab is Rh80, with its lowest 48 atoms held, in a cell of 1.16 nm² by 22.5 Å, with a dipole correction. Its k-mesh is 2×2 shifted for structures and 3×3 for energies, which are extrapolated from a Gaussian smearing of 0.2 eV. Each energy had a search for lower electronic states. rev-vdW-DF2's also tested for a magnet, and the other methods have spin only where it found one. Wavenumbers are with the slab held still, so by the reduced mass the stretch of a bond to one of its atoms is too low, by up to about half where that atom is much the lighter. Reactants and products are each at their lowest found, and apart, from runs that aren't among those timed here. Atoms count as bonded within 1.22 times the sum of their covalent radii plus 0.1 Å, and hollows of different stacking aren't told apart.", "search": "The learned potential PET-MAD began 18 scans and 40 guesses with the bonds half made, and refined the lowest, which it also tried at 24 other places. Another learned potential climbed from 32 copies of the lowest tops. DFT tried 2 of the lowest paths, and a lower one may exist. Moves between sites and conformers are taken to be faster than the step. One calculator jumped between all these structures, which is the likely cause of any warning on its trajectory's energy.", "known_errors": ["Against 15 barriers of small molecules on Ru, Rh, Ir and NiAl, derived from measurements (three are those of functionals that match molecular beams, one of them RPBE), the mean absolute error was 0.41 eV (46% of the mean size) in rev-vdW-DF2, 0.50 (55%) in r²SCAN+rVV10, 0.35 (39%) in optB88-vdW and 0.16 (18%) in RPBE. On average rev-vdW-DF2 put the 7 from the gas 0.56 eV (77%) too low, the 5 splittings on the surface 0.29 eV (31%) too low and the 3 recombinations 0.28 eV (22%) too high. In rev-vdW-DF2, 29 differences between them of over 0.2 eV (0.87 on average) were 58% off, and 86% had the right sign. So rev-vdW-DF2 missed our pass mark (0.2 eV and 25%, with differences under 50% off and 85% right in sign). RPBE met it. Trends between faces are barely tested. No measured case had a halogen, a precursor or a large ligand, or was on Mo or a silicide.", "A random 162 steps were searched again on PET-MAD alone, about three times as hard and from another seed. In rev-vdW-DF2 its top was over 0.1 eV lower (about 14% of a typical barrier) in 24, and that much higher in 11. Only 10 of the lower ones were converged saddles that lead to the products, and those were at most 0.5 eV lower.", "As a test of the program alone, VASP made r²SCAN+rVV10 single points on the same structures for 1099 steps of smaller fragments without spin. Its barriers differed from our DFT code's by a mean 0.004 eV (0.6% of their mean size), and by at most 0.03."], "outcome": "The top is a saddle that was converged on DFT's forces, with a negative curvature along its mode. DFT relaxations from its two sides gave the structures before and after it. Those could stop at 0.05 eV/Å, so either may be a shelf and no true minimum.", "top_above_the_reactants_eV": {"rev-vdW-DF2": 0.85, "r²SCAN+rVV10": 0.94, "optB88-vdW": 0.88, "RPBE": 0.84, "range": "0.10 eV, 11% of their mean size (0.09 eV without RPBE)"}, "reaction_energy_eV": {"rev-vdW-DF2": -0.2, "r²SCAN+rVV10": -0.22, "optB88-vdW": -0.13, "RPBE": -0.25, "range": "0.12 eV, 60% of their mean size (0.09 eV without RPBE)", "signs": "agree"}, "rates": {"about": "By transition-state theory, at kT/h over the highest in free energy of the top and the two sides, with no tunnelling, diffusion or count of equivalent paths. Where two fragments meet, a constant is per site, and is to be multiplied by both coverages. The adsorbate's atoms vibrate harmonically on a rigid slab, with imaginary modes and those under 50 cm⁻¹ raised to that, which understates the entropy of what is loosely bound.", "°C": [200, 300, 400], "forward": {"rev-vdW-DF2_zero_point_change_to_the_top_eV": -0.11, "rev-vdW-DF2_prefactor_over_the_top_at_300_°C_per_s": "2.5e+12", "log10_rate_constant_per_s": {"rev-vdW-DF2": [4.5, 5.9, 6.9], "r²SCAN+rVV10": [3.6, 5.1, 6.2], "optB88-vdW": [4.2, 5.6, 6.6], "RPBE": [4.6, 6.0, 7.0], "range": [1.0, 0.9, 0.8], "range_without_RPBE": [0.9, 0.8, 0.7]}}, "backward": {"rev-vdW-DF2_zero_point_change_to_the_top_eV": -0.1, "rev-vdW-DF2_prefactor_over_the_top_at_300_°C_per_s": "1.3e+12", "log10_rate_constant_per_s": {"rev-vdW-DF2": [2.0, 3.7, 4.9], "r²SCAN+rVV10": [0.9, 2.8, 4.2], "optB88-vdW": [2.4, 4.1, 5.2], "RPBE": [1.5, 3.3, 4.6], "range": [1.5, 1.3, 1.0], "range_without_RPBE": [1.5, 1.3, 1.0]}}}, "in_rev-vdW-DF2": {"apart": {"CHCHCHCHCCHCH*": "C to 2 Rh (×3); C to 1 Rh (×4)", "O*": "O to 4 Rh", "CHCHCCHCHCHC*": "C to 4 Rh; C to 1 Rh (×4); C to 2 Rh (×2)", "OH*": "O to 2 Rh"}, "along_the_path": {"before": {"eV_against_the_top_on_the_structures_mesh": -0.92, "parting_C12–H13_Å": 1.1, "forming_H13–O14_Å": 2.92, "bonded": "C to 2 Rh (×3); C to 1 Rh (×4); O to 4 Rh"}, "top": {"eV_against_the_top_on_the_structures_mesh": 0.0, "parting_C12–H13_Å": 1.38, "forming_H13–O14_Å": 1.19, "bonded": "C to 2 Rh (×3); C to 1 Rh (×4); O to 2 Rh"}, "after": {"eV_against_the_top_on_the_structures_mesh": -0.2, "parting_C12–H13_Å": 2.1, "forming_H13–O14_Å": 0.99, "bonded": "C to 2 Rh (×3); C to 1 Rh (×4); O to 2 Rh"}}, "at_the_top": {"bonds_to_the_slab_Å": {"C1–Rh(s)": [1.99, 2.13], "C3–Rh(s)": [2.27], "C5–Rh(s)": [2.06, 2.08], "C6–Rh(s)": [2.17], "C8–Rh(s)": [2.18], "C10–Rh(s)": [2.24], "C12–Rh(s)": [1.97, 2.0], "O14–Rh(s)": [2.0, 2.0]}, "own_bonds_Å": {"C1–C3": 1.42, "C3–C5": 1.45, "C5–C6": 1.44, "C6–C8": 1.46, "C8–C10": 1.46, "C10–C12": 1.41, "C12–H13": 1.38, "H13–O14": 1.19}, "bader_charge_e": -1.19, "bader_charges_e": {"C1": -0.22, "C3": -0.06, "C5": -0.17, "C6": -0.07, "C8": -0.07, "C10": -0.08, "C12": -0.36, "O14": -0.84}, "work_function_eV": {"clean": 5.37, "with_it": 4.73}, "d_band_centre_of_the_bonded_atoms_when_clean_eV": -1.69, "largest_move_of_a_slab_atom_Å": 0.36, "wavenumbers_cm-1": "1266i 126 198 267 310 330 351 351 362 383 424 466 474 493 537 557 573 615 738 745 774 821 859 889 922 988 1046 1078 1143 1164 1174 1204 1210 1320 1341 1368 1391 2965 2994 3005 3022 3035", "structure_Å": "C1 0.00 0.00 1.60; H2 0.01 0.91 2.21; C3 -0.73 -1.12 2.07; H4 -1.42 -1.00 2.92; C5 -0.46 -2.48 1.64; C6 -1.34 -3.53 2.08; H7 -2.24 -3.23 2.65; C8 -1.02 -4.95 2.11; H9 -1.68 -5.57 2.72; C10 0.39 -5.30 2.09; H11 0.70 -6.15 2.71; C12 1.36 -4.41 1.57; H13 2.72 -4.35 1.81; O14 3.86 -4.33 1.50; Rh(s) -1.53 -0.22 0.14; Rh(s) 1.24 -0.22 0.06; Rh(s) -1.61 -2.95 0.01; Rh(s) 1.12 -2.88 0.34; Rh(s) -1.49 -5.64 0.09; Rh(s) 1.23 -5.72 0.06; Rh(s) 3.89 -2.91 0.09; Rh(s) 3.94 -5.72 0.07"}}, "run_times": ["a search for a fragment's poses with the learned potential PET-MAD (93 atoms): 893 s on 16 vCPUs (AMD EPYC).", "a search for a step's saddles with the learned potential PET-MAD (94 atoms): 2,238 s on 16 vCPUs (Intel Xeon).", "rev-vdW-DF2 search for a saddle and its ends in our DFT code, with the learned potential PET-MAD choosing the steps (94 atoms): 842 s on 16 vCPUs (AMD EPYC).", "rev-vdW-DF2 relaxation of a slab in our DFT code (80 atoms): 67 s on 16 vCPUs (Intel Xeon).", "rev-vdW-DF2 single point on a slab in our DFT code, with a search for lower electronic states, 3 runs (80 to 94 atoms): 26 to 531 s each on 16 vCPUs (AMD EPYC).", "r²SCAN+rVV10 single point on a slab in our DFT code, with a search for lower electronic states, 2 runs (80 to 94 atoms): 309 to 503 s each on 16 vCPUs (Intel Xeon).", "optB88-vdW single point on a slab in our DFT code, with a search for lower electronic states, 2 runs (80 to 94 atoms): 54 to 98 s each on 16 vCPUs (AMD EPYC, Intel Xeon).", "RPBE single point on a slab in our DFT code, with a search for lower electronic states, 2 runs (80 to 94 atoms): 41 to 117 s each on 16 vCPUs (Intel Xeon).", "searches for saddles and their ends with a learned potential, and not DFT (94 atoms): 37 s on one shared H100.", "rev-vdW-DF2 force constants of an adsorbate by finite differences in our DFT code, 3 runs (94 atoms): 735 to 2,051 s each on 16 vCPUs (AMD EPYC, Intel Xeon)."]}